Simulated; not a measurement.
{"material": "amorphous SiO₂/largely crystalline HfO₂ with an oxide layer of 50% Ac and 50% Hg", "family": "dipole layers between amorphous silica and largely crystalline hafnia", "design": {"dopant": "Hg", "codopant": "Ac", "share": 50}, "added_cations_1e14_per_cm2": {"Ac": 3.63, "Hg": 3.63}, "method": "Learned potentials made this structure. NEP89 quenched the two films, and PET-MAD relaxed them, and then, with every mass set to 25 u, melted the middle of the stack at 5000 K, held it at 3200 K for 4.5 ps, cooled it to 1400 K in 9 ps and then to 100 K, and relaxed it. r²SCAN at 500 eV (PAW, Γ point, dipole correction) then relaxed it for up to 12 steps, towards 0.12 eV/Å. Atoms tagged 0 stayed where the potentials put them, and those tagged 2 moved as one body. The undoped stacks' and crystalline oxides' values were calculated beforehand in the DFT code, with the same PAW files. A threshold shift is the vacuum step of a blank, which is the same stack with a layer of HfO₂, less this stack's.", "check_against_measurements": "This method missed its check: for six elements, differences between mean shifts were 0.32 V off, where 0.25 was allowed and predicting no change gives 0.44. That supports a large change's direction, and not its size. The other quantities are unchecked. No measured shift was compared for Ac. No measured shift was compared for Hg.", "limits": "There is no silicon channel, gate metal or fixed charge, and the layer was put at the interface by hand. The potentials have no explicit long-range electrostatics. PET-MAD's energies favour large dipoles more than r²SCAN's do, so it probably exaggerates differences between layers. The slab's free faces can set its gap. The melt's height is fixed by an assumed volume for each oxide, which the added thickness mostly repeats.", "note": "This is one small glass. Its step scatters from glass to glass by 0.6 to 1.2 V, depending on the layer, so only the mean of many is a prediction. A state's shares are as the DFT code divides it among the atoms, and another division would give other shares.", "zero_of_the_shifts": "The blank only adds HfO₂ to HfO₂, which should shift nothing, yet its vacuum step lies 0.26 ± 0.05 V from that of the stack with no layer, for an unknown cause. So the zero of these shifts is unsure by about that much, and those from the blank were mostly more negative than the measured ones.", "r2SCAN": {"vacuum_step_hafnia_less_silica_eV": -1.255, "slab_gap_eV": 3.189, "highest_filled_state_shares": {"O": 0.94, "Si": 0.03, "Hf": 0.01, "Hg": 0.01, "Ac": 0.01}, "lowest_empty_state_shares": {"O": 0.51, "Si": 0.02, "Hf": 0.05, "Hg": 0.39, "Ac": 0.02}, "threshold_shift_V": -0.371, "largest_force_left_eV_per_angstrom": 0.272, "dopants": {"Ac": {"effective_coordination_number": 6.26, "oxygen_bond_angstrom": 2.552, "share_of_its_oxygens_on_Si": 0.45, "share_of_its_oxygens_on_Hf": 0.64}, "Hg": {"effective_coordination_number": 2.04, "oxygen_bond_angstrom": 2.009, "share_of_its_oxygens_on_Si": 0.38, "share_of_its_oxygens_on_Hf": 0.62}}, "Si_O_Si_bridges": 42, "oxygens_on_one_Si": 12, "O_O_bonds": 0}, "structure_from_the_learned_potentials": {"cell_angstrom": [10.5, 10.5, 30.0], "elements": "O Si O O O O O O O O O O O Si Si Si O O Si Si O O O O Si Si O Si Si O Si O Si O O O O Si O Si Si O O O Si O O O O O Si O O O O O O O Si O Si O Si O O Si Si Si Si O O O O Hf O O O Hf O O O Hf O O Hf O O Hf Hf O O Hf O O O O Hf O O O O Hf Hf O Hf O Hf Hf O Hf O O O Hf O O Hf O O Hf O O O Hf Hf O Hf O O O O Hf Hf O O Hf O O O O O Hf O O O O Hg Ac O Ac O Hg Hg Ac O O Ac Hg O O O O", "tags": "100110001110111100110010000011100110110001111101011010011110000111001100121121222111221122211111122121222221211212221121221121112212211221112221111111111111111111", "positions_angstrom": [[5.069, 7.477, 12.907], [8.002, 7.991, 6.37], [7.133, 3.147, 7.741], [8.0, 6.418, 9.743], [1.064, 5.567, 10.689], [8.863, 3.274, 5.834], [6.727, 7.056, 5.984], [1.797, 2.548, 8.82], [9.279, 8.747, 10.3], [5.082, 2.44, 11.777], [3.425, 6.399, 11.291], [3.029, 1.208, 6.906], [2.541, 8.747, 13.905], [5.431, 7.514, 17.423], [0.278, 2.798, 12.407], [4.554, 7.535, 11.37], [7.755, 9.486, 5.709], [6.931, 1.698, 5.485], [4.705, 4.033, 11.598], [1.049, 8.393, 13.398], [6.109, 5.636, 8.117], [7.339, 0.576, 7.845], [0.177, 2.891, 10.797], [2.779, 5.827, 8.722], [5.842, 5.8, 6.53], [6.678, 1.872, 8.612], [9.803, 2.257, 8.289], [6.895, 0.259, 6.286], [4.068, 10.168, 10.079], [1.232, 6.763, 13.046], [0.369, 5.721, 12.143], [10.271, 7.116, 8.502], [10.006, 3.238, 6.971], [0.869, 9.171, 11.948], [3.055, 0.727, 10.657], [5.298, 10.439, 6.288], [5.927, 4.811, 10.742], [6.216, 1.377, 11.313], [10.113, 4.796, 7.417], [2.876, 5.554, 7.122], [8.895, 7.682, 9.16], [7.136, 2.036, 10.151], [1.299, 1.779, 13.041], [5.58, 0.047, 10.672], [8.516, 1.04, 13.192], [9.354, 6.25, 12.14], [8.03, 8.326, 7.955], [3.353, 4.03, 10.678], [1.516, 6.285, 6.537], [2.54, 0.323, 16.098], [10.162, 9.848, 11.084], [4.183, 9.732, 8.454], [6.977, 0.998, 12.679], [0.881, 2.665, 6.322], [4.234, 6.1, 6.399], [9.231, 10.446, 12.265], [4.769, 1.395, 14.934], [3.758, 8.878, 11.032], [2.618, 5.428, 10.268], [3.01, 3.944, 6.929], [10.464, 6.344, 7.078], [6.355, 4.455, 5.714], [4.367, 0.51, 7.492], [9.244, 2.464, 12.893], [0.204, 0.444, 10.012], [6.433, 5.994, 9.666], [2.219, 2.569, 7.24], [7.271, 3.165, 6.129], [0.4, 1.985, 9.482], [5.65, 7.315, 10.207], [9.401, 7.14, 6.072], [5.075, 1.674, 8.394], [7.596, 7.658, 20.797], [9.16, 10.137, 24.088], [6.111, 3.866, 16.612], [0.038, 7.613, 20.695], [5.66, 8.673, 22.694], [9.635, 1.635, 19.289], [2.16, 0.896, 22.508], [2.161, 3.421, 22.696], [7.411, 0.93, 24.463], [7.564, 4.782, 18.014], [2.781, 4.913, 18.854], [9.259, 6.016, 18.486], [7.409, 7.554, 22.984], [3.909, 6.181, 24.455], [10.448, 8.509, 14.509], [5.295, 3.316, 14.809], [2.161, 10.138, 24.089], [3.912, 8.989, 24.515], [9.158, 0.89, 22.504], [5.954, 6.341, 20.355], [6.501, 0.708, 17.102], [5.605, 4.921, 18.953], [8.725, 4.785, 16.22], [8.623, 3.15, 18.57], [1.208, 10.416, 17.47], [3.911, 0.931, 24.459], [2.161, 8.671, 22.697], [2.865, 10.296, 18.831], [5.661, 6.147, 22.502], [2.585, 4.658, 20.815], [3.91, 2.306, 22.988], [9.16, 3.416, 22.699], [5.66, 4.89, 24.084], [7.407, 3.74, 24.514], [3.909, 7.557, 22.986], [4.29, 4.132, 17.657], [7.409, 8.988, 24.511], [4.469, 0.528, 16.82], [4.138, 6.534, 17.015], [0.412, 3.738, 24.514], [8.291, 0.383, 19.972], [5.661, 10.139, 24.088], [9.162, 8.668, 22.696], [0.408, 6.179, 24.464], [9.078, 9.084, 19.986], [0.418, 2.112, 20.874], [9.164, 6.14, 22.503], [2.103, 1.218, 20.169], [2.155, 6.145, 22.505], [3.911, 3.74, 24.514], [1.088, 8.451, 17.366], [9.493, 5.834, 20.427], [0.41, 7.551, 22.989], [1.203, 5.587, 16.219], [8.077, 10.257, 16.667], [3.671, 4.136, 15.7], [0.411, 8.987, 24.515], [7.41, 6.182, 24.455], [5.212, 7.748, 19.048], [2.16, 4.889, 24.087], [7.409, 2.303, 22.989], [0.367, 10.263, 19.602], [4.104, 2.194, 17.834], [0.411, 2.302, 22.988], [5.66, 3.423, 22.693], [1.214, 2.023, 18.441], [7.837, 8.77, 15.355], [3.858, 6.374, 20.835], [5.663, 0.897, 22.507], [9.16, 4.888, 24.088], [0.408, 0.928, 24.459], [3.381, 2.684, 20.749], [0.551, 4.315, 12.95], [4.448, 4.46, 13.154], [8.063, 5.021, 13.002], [3.126, 0.449, 13.089], [8.541, 0.91, 14.821], [3.042, 6.245, 14.787], [8.674, 8.874, 18.075], [1.045, 3.84, 17.286], [8.747, 2.878, 15.618], [9.655, 7.087, 16.326], [5.053, 8.937, 16.712], [0.676, 4.814, 20.548], [2.603, 7.585, 18.935], [6.499, 8.213, 14.068], [6.82, 6.715, 17.203], [6.974, 3.662, 13.873], [7.607, 5.09, 20.268], [9.773, 0.752, 17.289]]}, "structure_after_r2SCAN": {"cell_angstrom": [10.5, 10.5, 30.0], "elements": "O Si O O O O O O O O O O O Si Si Si O O Si Si O O O O Si Si O Si Si O Si O Si O O O O Si O Si Si O O O Si O O O O O Si O O O O O O O Si O Si O Si O O Si Si Si Si O O O O Hf O O O Hf O O O Hf O O Hf O O Hf Hf O O Hf O O O O Hf O O O O Hf Hf O Hf O Hf Hf O Hf O O O Hf O O Hf O O Hf O O O Hf Hf O Hf O O O O Hf Hf O O Hf O O O O O Hf O O O O Hg Ac O Ac O Hg Hg Ac O O Ac Hg O O O O", "tags": "100110001110111100110010000011100110110001111101011010011110000111001100121121222111221122211111122121222221211212221121221121112212211221112221111111111111111111", "positions_angstrom": [[5.18, 7.462, 12.818], [8.002, 7.991, 6.37], [7.133, 3.147, 7.741], [8.009, 6.411, 9.728], [1.075, 5.628, 10.688], [8.863, 3.274, 5.834], [6.727, 7.056, 5.984], [1.797, 2.548, 8.82], [9.244, 8.772, 10.275], [5.1, 2.426, 11.717], [3.434, 6.403, 11.315], [3.029, 1.208, 6.906], [2.668, 8.737, 13.709], [5.586, 7.678, 17.035], [0.254, 2.877, 12.35], [4.566, 7.549, 11.319], [7.755, 9.486, 5.709], [6.931, 1.698, 5.485], [4.737, 4.015, 11.52], [1.136, 8.514, 13.252], [6.109, 5.636, 8.117], [7.339, 0.576, 7.845], [0.244, 2.953, 10.742], [2.779, 5.827, 8.722], [5.842, 5.8, 6.53], [6.678, 1.872, 8.612], [9.803, 2.257, 8.289], [6.895, 0.259, 6.286], [4.038, 10.17, 10.073], [1.138, 6.854, 13.056], [0.328, 5.811, 12.112], [10.271, 7.116, 8.502], [10.006, 3.238, 6.971], [0.946, 9.164, 11.749], [3.043, 0.751, 10.615], [5.298, 10.439, 6.288], [5.957, 4.786, 10.681], [6.22, 1.341, 11.28], [10.113, 4.796, 7.417], [2.876, 5.554, 7.122], [8.895, 7.682, 9.16], [7.156, 2.013, 10.139], [1.238, 1.889, 13.066], [5.568, 0.018, 10.658], [8.551, 1.094, 13.078], [9.327, 6.372, 12.063], [8.03, 8.326, 7.955], [3.368, 4.044, 10.631], [1.516, 6.285, 6.537], [2.632, 0.507, 15.755], [10.183, 9.861, 11.012], [4.183, 9.732, 8.454], [7.0, 0.932, 12.621], [0.881, 2.665, 6.322], [4.234, 6.1, 6.399], [9.299, 10.477, 12.211], [4.89, 1.475, 14.832], [3.742, 8.86, 10.978], [2.622, 5.446, 10.272], [3.01, 3.944, 6.929], [10.464, 6.344, 7.078], [6.355, 4.455, 5.714], [4.367, 0.51, 7.492], [9.19, 2.526, 12.67], [0.19, 0.456, 9.936], [6.446, 5.993, 9.648], [2.219, 2.569, 7.24], [7.271, 3.165, 6.129], [0.409, 1.995, 9.467], [5.636, 7.304, 10.143], [9.401, 7.14, 6.072], [5.075, 1.674, 8.394], [7.819, 7.976, 20.44], [9.394, 10.512, 23.71], [6.246, 3.894, 16.455], [0.24, 7.962, 20.322], [5.894, 9.049, 22.316], [9.88, 1.927, 19.023], [2.394, 1.272, 22.13], [2.395, 3.797, 22.318], [7.645, 1.306, 24.085], [7.739, 4.986, 17.717], [2.927, 5.094, 18.526], [9.388, 6.262, 18.126], [7.643, 7.93, 22.606], [4.142, 6.556, 24.077], [10.569, 8.954, 14.313], [5.394, 3.359, 14.689], [2.394, 10.514, 23.711], [4.145, 9.364, 24.137], [9.392, 1.266, 22.127], [6.143, 6.652, 19.996], [6.466, 0.862, 17.053], [5.791, 5.179, 18.656], [8.818, 4.982, 15.878], [8.816, 3.426, 18.317], [1.209, 10.629, 17.084], [4.144, 1.306, 24.081], [2.394, 9.047, 22.319], [3.035, 10.456, 18.334], [5.895, 6.523, 22.124], [2.758, 5.005, 20.498], [4.144, 2.681, 22.61], [9.394, 3.792, 22.321], [5.894, 5.266, 23.706], [7.641, 4.116, 24.136], [4.143, 7.932, 22.608], [4.455, 4.222, 17.516], [7.643, 9.364, 24.133], [4.482, 0.586, 16.72], [4.312, 6.672, 16.687], [0.645, 4.113, 24.136], [8.507, 0.698, 19.703], [5.895, 10.515, 23.71], [9.396, 9.043, 22.318], [0.641, 6.554, 24.086], [9.289, 9.403, 19.67], [0.811, 2.49, 20.435], [9.398, 6.516, 22.125], [2.516, 1.693, 19.488], [2.388, 6.52, 22.127], [4.145, 4.116, 24.136], [1.09, 8.697, 17.047], [9.66, 6.189, 20.057], [0.644, 7.927, 22.611], [1.359, 5.943, 16.015], [8.083, 10.518, 16.519], [3.769, 4.163, 15.624], [0.645, 9.363, 24.138], [7.644, 6.557, 24.077], [5.453, 7.999, 18.641], [2.394, 5.264, 23.709], [7.643, 2.679, 22.611], [0.562, 10.602, 19.165], [4.043, 2.282, 17.905], [0.644, 2.678, 22.61], [5.894, 3.798, 22.316], [1.332, 2.323, 17.932], [7.886, 9.108, 15.12], [4.061, 6.67, 20.433], [5.897, 1.272, 22.129], [9.394, 5.264, 23.71], [0.642, 1.304, 24.082], [3.681, 3.097, 20.425], [0.472, 4.4, 12.911], [4.49, 4.475, 13.056], [8.039, 5.072, 12.83], [3.124, 0.576, 13.15], [8.611, 1.097, 14.7], [3.225, 6.294, 14.46], [8.776, 9.107, 17.803], [1.186, 4.132, 16.878], [8.917, 3.058, 15.394], [9.698, 7.354, 15.97], [5.104, 9.087, 16.333], [0.854, 5.218, 20.227], [2.725, 7.759, 18.437], [6.546, 8.424, 13.898], [6.972, 6.905, 16.737], [7.0, 3.651, 13.643], [7.787, 5.399, 19.963], [9.808, 1.029, 17.015]]}, "run_times": ["melt and quench of 2 cells with the learned potential PET-MAD, 64 runs (162 atoms): 2,187 to 12,971 s each on 4 vCPUs (AMD EPYC, Intel Xeon).", "r²SCAN relaxation, 117 runs (162 atoms): 395 to 4,771 s each on 16 vCPUs (AMD EPYC, Intel Xeon).", "HSE06 single point (162 atoms): 1,364 s on 16 vCPUs (AMD EPYC)."]}